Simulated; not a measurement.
{"formula": "NiNb2O6", "space_group": "Pbcn", "property": "relaxed structure and ground state", "method": {"name": "LDA", "program": "dft", "in_general": "The crystal is relaxed with density functional theory in a plane-wave PAW code, using LDA, the local density approximation, with spin. DFT starts from a learned potential's guess (PET-MAD or PET-OMat) where that lies near the starting structure, and from the starting structure too where the guess goes far. A few collinear magnetic orders are tried wherever a moment survives, and the relaxation keeps the starting symmetry unless such an order lowers it. All this is at 0 K, for perfectly ordered crystals, without zero-point energy, spin–orbit coupling, a Hubbard U or long-range dispersion forces.", "caveats": ["Its PAW files were made for PBE, and in tests two programs' LDA formation energies typically differed by 0.01 eV per atom, and by 0.02 in oxides."]}, "structure": {"cell": {"a": 13.768, "b": 5.57, "c": 4.952}, "sites": [["Ni", "4c", 0, 0.1487, 0.25], ["Nb", "8d", 0.1574, 0.3182, 0.7383], ["O", "8d", 0.0763, 0.1133, 0.9162], ["O", "8d", 0.0913, 0.3892, 0.4093], ["O", "8d", 0.2434, 0.3808, 0.0683]], "relaxed_in": "LDA", "starting_structure": "a measured one from the Crystallography Open Database", "before_relaxation": {"space_group": "Pbcn", "cell": {"a": 14.032, "b": 5.687, "c": 5.033}, "sites": [["Ni", "4c", 0, 0.1554, 0.25], ["Nb", "8d", 0.1591, 0.319, 0.745], ["O", "8d", 0.079, 0.117, 0.912], ["O", "8d", 0.094, 0.391, 0.425], ["O", "8d", 0.243, 0.378, 0.078]]}}, "values": {"volume_Å3_per_atom": 10.55, "density_g_per_cm3": 5.96, "formation_energy_eV_per_atom": -2.52, "band_gap_eV": 0.84, "least_direct_gap_eV": 0.87, "magnetic_order": "antiferromagnetic", "net_spin_moment_μB_per_formula_unit": 0.0, "largest_atomic_spin_moment_μB": 1.42}, "measured": ["Measured at an unlisted temperature: a = 14.032 Å, b = 5.687 Å and c = 5.033 Å (Wichmann and Müller-Buschbaum, Zeitschrift für anorganische und allgemeine Chemie, 1983; COD 2002316). The relaxed volume is 5.5% smaller. In the measured cell, the relaxed fractional coordinates put every atom within 0.09 Å of its measured place."], "notes_on_the_results": {"notes": ["Relaxed NiNb₂O₆: space group Pbcn, 36 atoms in the primitive cell, 10.55 Å³ per atom, 5.96 g/cm³", "Neighbours: Ni has 6 O (2 at 1.97, 2 at 1.98 and 2 at 2.00 Å) [NiO₆ octahedron, angles 82 to 96°]. Nb has 6 O at 1.82 to 2.22 Å [NbO₆ octahedron, uneven bonds, angles 77 to 106°]. O1 has 1 Nb at 1.82 Å and 2 Ni at 1.97 and 1.98 Å. O2 has 2 Nb at 1.91 and 2.05 Å and 1 Ni at 2.00 Å. O3 has 3 Nb (1 at 1.95, 1 at 2.05 and 1 at 2.22 Å). The shortest Ni–Ni distance is 2.98 Å, Nb–Nb 3.20 Å and Ni–Nb 3.38 Å.", "Formation energy: −2.520 eV per atom, from ferromagnetic fcc Ni (space group Fm-3m), bcc Nb (space group Im-3m) and O₂ molecules.", "Magnetism: antiferromagnetic, with no net moment. Spins are parallel out to 2.98 Å, and opposed in all of the Ni–Ni pairs at 4.63 Å and in none at 4.95 Å. The spins form (110) layers 1.5 to 3.6 Å apart, two up and two down. The moments within atomic spheres, whose radii are about 0.4 of each atom's shortest bond and so grow with it, are Ni ±1.42, O1 ±0.11, O2 ±0.04 μB.", "This is the lowest state found from 14 collinear starts. On the structure relaxed from parallel spins, rougher runs with fewer k-points give the states these energies in meV per Ni, by the share of Ni–Ni pairs that are opposed: this order (none at 2.98 Å, all at 4.63 Å, none at 4.95 Å and half at 7.40 Å), −2.2; none at 2.98 Å, none at 4.63 Å, none at 4.95 Å and all at 7.40 Å, −0.6; none at 2.98 Å, none at 4.63 Å, none at 4.95 Å and half at 7.40 Å, −0.3; parallel, 0; all at 2.98 Å, all at 4.63 Å, none at 4.95 Å and none at 7.40 Å, +4.3. With the full k-points, and relaxed only where that promised a gain, this state lies 2.2 meV per Ni below parallel spins. Relaxing this order promised next to no gain, so its structure is the one to which the parallel start relaxed. The list leaves out further states, from +2.1 up.", "Band gap (LDA): 0.84 eV, indirect. The least direct gap is 0.87 eV. That is in the zone of the magnetic cell, which is twice as large as the crystal's primitive cell and folds its bands."]}, "run_times": {"this_calculation": ["The learned potential PET-OMat, first guess at the structure, which DFT may not use (36 atoms): 10 s on 4 vCPUs (AMD EPYC).", "LDA single point, 7 runs (36 atoms): from 12 s (32 k-points, light settings) to 41 s (24 k-points, spin-polarised) on 4 vCPUs (AMD EPYC), summing to 3.0 min.", "LDA single point, 14 runs (spin-polarised): from 14 s (36 atoms, 32 k-points, light settings) to 1.7 min (72 atoms, 24 k-points, light settings) on 16 vCPUs (Intel Xeon), summing to 11 min.", "LDA relaxation (36 atoms, 60 k-points, spin-polarised, 7 steps): 47 s on 16 vCPUs (Intel Xeon).", "LDA single point with band energies, 2 runs (72 atoms, 60 k-points, spin-polarised): 2.5 min (bands at 37 k-points) and 3.1 min (bands at 77 k-points) on 16 vCPUs (Intel Xeon).", "Together these used 4.7 vCPU-hours."]}}